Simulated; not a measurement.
{"formula": "PbZrO3", "space_group": "P4mm", "property": "Pockels effect", "method": {"name": "r²SCAN perturbation theory for χ⁽²⁾, the Raman tensors, the Born charges and the vibrations at Γ, in a clamped cell at 0 K and at low optical frequency", "program": "The DFT code, with our own scripts for combining those by Veithen, Gonze and Ghosez's formula", "known_error": "In our tests of χ⁽²⁾, from which the electrons' part follows, on 17 crystals with gaps over 1.5 eV in r²SCAN, a main entry was typically 15% from the one measured with infrared light and at worst 3 times it, in NaNO₂, and small entries were far rougher."}, "notes": ["The electrons' response keeps r²SCAN's own gap, which is about 2.6 eV on its k-mesh, though a mesh can miss the band edges. The electrons' part of r doesn't rest on the vibrations, and is given for its own best directions.", "Where a cation has a lone pair, as Pb, Bi and Sn can, r²SCAN can greatly overstate the polar distortion, as it did in PbTiO₃ and Sn₂P₂S₆.", "The values leave out spin–orbit coupling.", "The remaining notes are on the crystal's structure and ground state.", "The gap in r²SCAN is typically 20 to 30% too narrow, by our tests.", "With spin–orbit coupling a gap in r²SCAN is usually too narrow, so it needn't be nearer the real one than the gap without."], "caution": "The crystal's structure or ground state is in some doubt; see the notes after the results.", "structure": {"cell": {"a": 4.134, "c": 4.281}, "sites": [["Pb", "1a", 0, 0, 0], ["Zr", "1b", 0.5, 0.5, 0.4279], ["O", "1b", 0.5, 0.5, 0.8878], ["O", "2c", 0.5, 0, 0.3483]], "relaxed_in": "r²SCAN", "starting_structure": "a calculated one from the Open Quantum Materials Database"}, "values": {"largest_r_pm_per_V": null, "largest_n3r_pm_per_V": null, "largest_n3r_over_the_permittivity_along_the_field_pm_per_V": null, "largest_electrons_part_pm_per_V": 0.94, "refractive_indices_for_light_polarised": {"across c": 2.375, "along c": 2.314}}, "measured": ["Measured on PbZrO3 (Pbam): refractive index 2.2 (at 589 nm, greatest principal value).", "Measured on PbZrO3 (Pbam): refractive index 2.16 (at 589 nm, least principal value).", "Measured on PbZrO3 (Pbam): refractive index 2.18 (at 589 nm, middle principal value)."], "ground_state": {"method": "r²SCAN", "program": "dft", "energy_above_hull_meV_per_atom": 48, "magnetic_order": "none"}, "notes_on_the_results": {"notes": ["No r is given. A vibration at Γ is imaginary, at 63i cm⁻¹, so in r²SCAN the crystal would distort, unless zero-point motion or heat holds it. The ions' response is given only at a minimum. That vibration's kinetic energy is 51% O, 34% Pb and 14% Zr. Moving the atoms along the vibration at 63i cm⁻¹ would lower the space group to Cm or Pm, or further, depending on how its components are combined.", "The remaining notes are on the crystal's structure and ground state.", "Another structure of this formula, a measured one (COD 2003071) in space group Pbam, lies 14 meV per atom below the crystal."]}, "run_times": {"this_property": ["r²SCAN DFPT Raman tensors and χ⁽²⁾ with their ground state (5 atoms, 4×4×4 k-mesh, 8×8×8 k-mesh for the density and further k-points of its own for the field's response): 41 s on 16 vCPUs (AMD EPYC).", "r²SCAN DFPT Γ-point phonons, permittivity and Born charges with their ground state (5 atoms, 128 k-points, further k-points of its own for the field's response): 22 s on 4 vCPUs (AMD EPYC).", "Together these used 12 vCPU-minutes."]}}